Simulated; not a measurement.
{"formula": "YScNi2Ga2", "space_group": "P-3m1", "property": "relaxed structure and formation energy", "method": {"name": "r²SCAN", "program": "dft", "known_error": "On alloys and other crystals with few anions or none in our tests, it missed measured formation enthalpies by 0.05 eV per atom and volumes by 1.5% on average. Its competing phases and elements may have used any of our builds. Put on one zero, their energies agreed within 0.13 meV per atom in nine of ten, but about one magnetic run in fifty ended in another state."}, "notes": ["A learned potential took the relaxation's first steps, and DFT finished it. No distortion of lower symmetry was looked for, except any that an order of spins or orbitals brings, so the crystal may be unstable against one.", "The hull is built from a list of measured and predicted phases of these elements, in the same method. Most of those were relaxed by a learned potential and then loosely by DFT, which in a few left the potential's cell as it was.", "In our tests the cohesive energies of 22 transition metals missed by 0.4 eV per atom on average, and a compound carries its elements' errors in proportion.", "The states at the Fermi level are averaged over about 0.1 eV.", "Our list of phases has no other structure of this formula, so none was compared."], "structure": {"cell": {"a": 4.222, "c": 6.617}, "sites": [["Y", "1a", 0, 0, 0], ["Sc", "1b", 0, 0, 0.5], ["Ni", "2d", "1/3", "2/3", 0.2961], ["Ga", "2d", "1/3", "2/3", 0.7139]], "relaxed_in": "r²SCAN", "before_relaxation": {"source": "a calculated one from the Alexandria database", "space_group": "P-3m1", "cell": {"a": 4.26, "c": 6.635}, "sites": [["Y", "1a", 0, 0, 0], ["Sc", "1b", 0, 0, 0.5], ["Ni", "2d", "1/3", "2/3", 0.2908], ["Ga", "2d", "1/3", "2/3", 0.7165]]}}, "values": {"formation_energy_eV_per_atom": -0.661, "energy_above_hull_meV_per_atom": 8, "cohesive_energy_eV_per_atom": 4.52, "band_gap_eV": 0.0, "states_at_fermi_level_per_eV_per_atom": 0.64, "unenhanced_sommerfeld_coefficient_mJ_per_K2_per_mol_of_atoms": 1.52, "density_g_per_cm3": 6.35, "volume_Å3_per_atom": 17.03, "magnetic_order": "none", "dimensions_of_bonding": 3, "is_polar": false, "nearest_neighbours_Å": {"Ni–Ga": 2.44, "Sc–Ni": 2.79, "Y–Ga": 3.09}, "neighbours": {"Y": "6 Ga at 3.09 Å, 6 Ni at 3.13 Å and 2 Sc at 3.31 Å", "Sc": "6 Ni at 2.79 Å, 6 Ga at 2.82 Å and 2 Y at 3.31 Å", "Ni": "4 Ga (3 at 2.44 and 1 at 2.76 Å), 3 Sc at 2.79 Å and 3 Y at 3.13 Å", "Ga": "4 Ni (3 at 2.44 and 1 at 2.76 Å), 3 Sc at 2.82 Å and 3 Y at 3.09 Å"}, "shortest_distances_of_other_pairs_Å": {"Ni–Ni": 3.64, "Ga–Ga": 3.74}, "lowest_mixture_of_other_formulas": [{"formula": "Sc2Ni3Ga", "space_group": "P6_3/mmc", "share_of_atoms": 0.5, "formation_energy_eV_per_atom": -0.602, "structure_is_from": "OQMD"}, {"formula": "Y2NiGa3", "space_group": "P6_3/mmc", "share_of_atoms": 0.5, "formation_energy_eV_per_atom": -0.737, "structure_is_by_analogy": true}], "energy_above_that_mixture_meV_per_atom": 8}, "notes_on_the_results": {"notes": ["The formation energy is relative to hcp Y (ferromagnetic in r²SCAN, unlike the real metal; the moments lower that metal by about 40 meV per Y atom), hcp Sc (ferromagnetic in r²SCAN, unlike the real metal; the moments lower that metal by about 40 meV per Sc atom), ferromagnetic fcc Ni and α-Ga.", "No lower state came from starting with parallel or opposed spins."]}, "run_times": {"relaxation_and_ground_state": ["The learned potential PET-OMat, first guess at the structure, which DFT may not use (6 atoms): 12 s on 4 vCPUs (AMD EPYC).", "r²SCAN single point, 11 runs: from 7 s (6 atoms, 450 k-points, light settings) to 22 s (12 atoms, 225 k-points, spin-polarised, light settings) on 4 vCPUs (AMD EPYC), summing to 2.5 min.", "r²SCAN single point, 2 runs (12 atoms, 288 k-points, spin-polarised, light settings): 17 to 19 s each on 16 vCPUs (AMD EPYC).", "r²SCAN relaxation (6 atoms, 450 k-points, 5 steps): 20 s on 4 vCPUs (AMD EPYC).", "r²SCAN single point with band energies (6 atoms, 450 k-points, bands at 231 k-points): 18 s on 4 vCPUs (AMD EPYC).", "Together these used 23 vCPU-minutes."]}}